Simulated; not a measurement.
{"conductor": "Ru (hcp)", "boundary": "(10-11)[1-210] symmetric tilt boundary", "disorientation_deg": 58, "guest": "Cl", "series": ["The resistance that guests add to the (10-11)[1-210] symmetric tilt boundary of Ru (hcp)", "The resistance that Cl adds to conductors' grain boundaries"], "method": "Landauer transmission at zero bias between two semi-infinite perfect crystals, from plane-wave PAW DFT in our DFT code, in r²SCAN, PBEsol and LAK (the meta-GGA of Lebeda, Aschebrock and Kümmel), all on one structure. The junction's potential comes from a slab of 46 atoms, with about 15 Å or more of each crystal, k-points that span 38 Å or more, a Gaussian smearing of 0.1 eV and no search for lower electronic states. Each crystal's potential comes from a bulk run of its own. The plane waves fade out smoothly around 450 eV in r²SCAN, 390 eV in PBEsol and 570 eV in LAK. The conductance per area, G, is averaged over the electrons' energies at 300 K, with the atoms at rest, and is summed over 1,397 inequivalent k-points in r²SCAN, which the program refined. With G₁ and G₂ the perfect crystals' ballistic conductances, the specific resistance is 1/G − (1/G₁ + 1/G₂)/2, a formula that takes the arriving electrons' directions to be randomised. 1 fΩ m² is 10⁻¹⁵ Ω m². Those sizes and methods are of the cell with 7.6 guests per nm². The clean boundary has the same cutoffs, in its own repeat.", "structure_found_by": "The clean boundary is flat, ordered and at 0 K. 1,969 trials on interatomic potentials, ranked by the learned potential PET-MAD, proposed its forms. r²SCAN relaxed the best in a periodic bicrystal, whose boundaries are about 14 Å apart, and this is the lowest that ended soundly, or the simplest that ties with it. It was then set between two perfect crystals at r²SCAN's lattice, which were held at the offset of that bicrystal's grains, and r²SCAN relaxed the 19 Å between them again, in a slab with about 7 Å or more of each. At 1.52 guests per nm², a learned potential proposed the guest's sites, r²SCAN relaxed 5 of them, and the lowest sound one was taken. Each denser cell starts from that site in a smaller repeat, with no new search, so it needn't be the lowest form at its coverage, and whether it would form wasn't calculated. Every cell was relaxed as a bicrystal with guests at one of its two boundaries, whose grains could part and slide, and then between perfect crystals as the clean one was. The guests are an ordered array, and not a random one. The dilute guest had no moment over 0.1 μB, so no cell has spin.", "tests": "On 15 ordered grain boundaries in 11 conductors, 25 Å of each crystal in the slab changed the resistance by at most 0.5%. Relaxing a region about 10 Å thicker around each of those boundaries changed its resistance by at most 2%. As a second code, SIESTA with TBtrans repeated 200 of our smaller ordered boundaries in PBEsol, on the same structures and by the same formula. Of those, 95 had a guest, and 183 were drawn at random. It gave no result on 2 more. Our DFT code's whole resistance differed from SIESTA's by a median 1.3%, and by at most 20%. In seven null tests, in which the guest was the host's own atom in a shaken supercell, the resistance came within 1.5% of the clean boundary's, and our margin for a real change is twice that. Without the refined run, what the guests add in the main method moved by a median 0.2% of the clean boundary's resistance, and by at most 3%, in 51 cells of 19 cases. A null test at copper's coherent twin was then 3.6% off, so without that run the margin is 7% at a boundary that reflects under a tenth.", "lab_check": "We found no usable measurement of what a known amount of an impurity adds to a boundary's resistance. On elemental metals' clean boundaries this method missed its lab check, as in earlier studies, since real polycrystals resisted up to several times as much.", "the_dilute_site": {"about": "In r²SCAN, PBEsol and RPBE, on r²SCAN's structures, scaled to each method's lattice, at a fixed length and at 0 K. A negative energy favours the boundary over the guest's lowest site in the bulk. In 20 tests, twice the area moved such an energy by about 0.04 eV on average (3 to 6% of the mean size), and by 0.2 eV at most. The lab check above isn't of these energies.", "sort": "in place of Ru", "distance_from_the_boundary's_plane_A": 0.0, "segregation_energy_eV": {"r²SCAN": -0.69, "PBEsol": -0.71, "RPBE": -0.61}}, "by_coverage": [{"guests_per_nm2": 1.52, "guests'_spacing_along_their_rows_and_between_those_A": [8.3, 7.9], "doubts": ["Some of these results are doubtful; see the notes after them."], "results": {"r²SCAN": {"specific_resistance_fOhm_m2": 0.456, "conductance_per_fOhm_m2": 0.9329, "perfect_crystal's_ballistic_conductance_per_fOhm_m2": 1.62, "percent_of_channels_reflected": 42.6, "program's_estimate_of_the_k_sum's_error_in_the_conductance_percent": 0.8}, "PBEsol": {"specific_resistance_fOhm_m2": 0.454, "conductance_per_fOhm_m2": 0.9324, "perfect_crystal's_ballistic_conductance_per_fOhm_m2": 1.62, "percent_of_channels_reflected": 42.3, "program's_estimate_of_the_k_sum's_error_in_the_conductance_percent": 0.8}, "LAK": {"specific_resistance_fOhm_m2": 0.463, "conductance_per_fOhm_m2": 0.9283, "perfect_crystal's_ballistic_conductance_per_fOhm_m2": 1.63, "percent_of_channels_reflected": 43.0, "program's_estimate_of_the_k_sum's_error_in_the_conductance_percent": 0.8}}, "clean_boundary's_specific_resistance_fOhm_m2": {"r²SCAN": 0.284, "PBEsol": 0.283, "LAK": 0.288}, "added_resistance_fOhm_m2": {"r²SCAN": 0.172, "PBEsol": 0.17, "LAK": 0.175}, "added_as_percent_of_the_clean": {"r²SCAN": 60, "PBEsol": 60, "LAK": 61}, "agreement": "All 3 methods with a value have it raise the resistance, by 60% to 61%.", "in_r²SCAN": {"guest's_neighbours_within_1.25_times_its_shortest_bonds_A": {"Ru": [2.31, 2.31, 2.38, 2.38, 2.8, 2.8]}, "widening_over_the_clean_boundary_A": 0.01, "grains'_slide_from_the_start_A": 0.0, "largest_change_in_a_distance_under_3.5_A_from_the_start_A": 0.01, "guest's_Bader_charge_e": -0.53}, "notes_on_the_results": {"doubts": ["In r²SCAN and PBEsol and LAK this cell or the clean one lacks the second, refined self-consistent run, so their difference is less sure."]}}, {"guests_per_nm2": 2.53, "guests'_spacing_along_their_rows_and_between_those_A": [6.3, 6.2], "doubts": ["Some of these results are doubtful; see the notes after them."], "results": {"r²SCAN": {"specific_resistance_fOhm_m2": 0.563, "conductance_per_fOhm_m2": 0.8484, "perfect_crystal's_ballistic_conductance_per_fOhm_m2": 1.62, "percent_of_channels_reflected": 47.8, "program's_estimate_of_the_k_sum's_error_in_the_conductance_percent": 0.7}, "PBEsol": {"specific_resistance_fOhm_m2": 0.562, "conductance_per_fOhm_m2": 0.8466, "perfect_crystal's_ballistic_conductance_per_fOhm_m2": 1.62, "percent_of_channels_reflected": 47.6, "program's_estimate_of_the_k_sum's_error_in_the_conductance_percent": 0.7}, "LAK": {"specific_resistance_fOhm_m2": 0.569, "conductance_per_fOhm_m2": 0.8455, "perfect_crystal's_ballistic_conductance_per_fOhm_m2": 1.63, "percent_of_channels_reflected": 48.1, "program's_estimate_of_the_k_sum's_error_in_the_conductance_percent": 0.7}}, "clean_boundary's_specific_resistance_fOhm_m2": {"r²SCAN": 0.284, "PBEsol": 0.283, "LAK": 0.288}, "added_resistance_fOhm_m2": {"r²SCAN": 0.279, "PBEsol": 0.279, "LAK": 0.281}, "added_as_percent_of_the_clean": {"r²SCAN": 98, "PBEsol": 98, "LAK": 98}, "agreement": "All 3 methods with a value have it raise the resistance, by 98%.", "in_r²SCAN": {"guest's_neighbours_within_1.25_times_its_shortest_bonds_A": {"Ru": [2.32, 2.32, 2.37, 2.38, 2.81, 2.81]}, "widening_over_the_clean_boundary_A": 0.02, "grains'_slide_from_the_start_A": 0.0, "largest_change_in_a_distance_under_3.5_A_from_the_start_A": 0.13, "guest's_Bader_charge_e": -0.52}, "notes_on_the_results": {"doubts": ["In r²SCAN and PBEsol and LAK this cell or the clean one lacks the second, refined self-consistent run, so their difference is less sure."]}}, {"guests_per_nm2": 7.6, "guests'_spacing_along_their_rows_and_between_those_A": [2.7, 4.9], "doubts": ["Some of these results are doubtful; see the notes after them."], "results": {"r²SCAN": {"specific_resistance_fOhm_m2": 0.734, "conductance_per_fOhm_m2": 0.7406, "perfect_crystal's_ballistic_conductance_per_fOhm_m2": 1.62, "percent_of_channels_reflected": 54.4, "program's_estimate_of_the_k_sum's_error_in_the_conductance_percent": 0.6}, "PBEsol": {"specific_resistance_fOhm_m2": 0.725, "conductance_per_fOhm_m2": 0.744, "perfect_crystal's_ballistic_conductance_per_fOhm_m2": 1.62, "percent_of_channels_reflected": 54.0, "program's_estimate_of_the_k_sum's_error_in_the_conductance_percent": 0.6}, "LAK": {"specific_resistance_fOhm_m2": 0.745, "conductance_per_fOhm_m2": 0.7355, "perfect_crystal's_ballistic_conductance_per_fOhm_m2": 1.63, "percent_of_channels_reflected": 54.8, "program's_estimate_of_the_k_sum's_error_in_the_conductance_percent": 0.6}}, "clean_boundary's_specific_resistance_fOhm_m2": {"r²SCAN": 0.284, "PBEsol": 0.283, "LAK": 0.288}, "added_resistance_fOhm_m2": {"r²SCAN": 0.45, "PBEsol": 0.442, "LAK": 0.457}, "added_as_percent_of_the_clean": {"r²SCAN": 158, "PBEsol": 156, "LAK": 159}, "agreement": "All 3 methods with a value have it raise the resistance, by 156% to 159%.", "in_r²SCAN": {"guest's_neighbours_within_1.25_times_its_shortest_bonds_A": {"Ru": [2.22, 2.27, 2.27], "Cl": [2.7, 2.7]}, "widening_over_the_clean_boundary_A": -0.03, "grains'_slide_from_the_start_A": 0.01, "largest_change_in_a_distance_under_3.5_A_from_the_start_A": 1.21, "guest's_Bader_charge_e": -0.5}, "notes_on_the_results": {"doubts": ["From its start at the searched site the grains slid by 0.0 Å, and neighbours' distances changed by up to 1.2 Å. So the boundary has changed its form, and the added resistance includes that.", "In r²SCAN and PBEsol and LAK this cell or the clean one lacks the second, refined self-consistent run, so their difference is less sure."]}}], "the_boundary": {"about": "In r²SCAN, for the clean boundary in the periodic bicrystal. A bond joins atoms within 3.24 Å. An atom is disturbed if its neighbours lie, as a root mean square, over a tenth of the shortest bond from their places in either grain.", "lattice_constants_A": [2.704, 2.704, 4.262], "energy_J_m2": 0.591, "excess_volume_A3_per_A2": 0.06, "repeat's_area_A2": 13.2, "the_boundary's_plane_is": "a mirror", "disturbed_atoms_per_nm2": 15.2, "net_bonds_missing_per_nm2": 0.0, "shortest_distances_A": {"bicrystal": {"Ru–Ru": 2.53}, "bulk": {"Ru–Ru": 2.64}}}, "structure_at_7.6_guests_per_nm2": {"guest's_place_among_the_atoms_between_counted_from_0": 9, "repeat_in_the_plane_A": [[2.7041, 0.0, 0.0], [-1.352, 4.8633, 0.0]], "lower_crystal": {"fills_the_heights_below_A": 5.162, "vectors_A": [[-2.7041, 0.0, 0.0], [-1.3521, -4.8633, 0.0], [1.352, 1.1277, 2.0524]], "atoms_A": [["Ru", 1.977, 0.757, 6.359], ["Ru", 3.329, -0.735, 8.07]]}, "atoms_between_A": [["Ru", 0.625, 3.003, 6.013], ["Ru", 1.977, 0.758, 6.365], ["Ru", -0.727, 4.131, 8.07], ["Ru", 0.625, 1.883, 8.398], ["Ru", 1.977, 0.411, 10.118], ["Ru", -0.727, 3.027, 10.494], ["Ru", 0.625, 1.559, 12.151], ["Ru", 0.625, 4.105, 12.479], ["Ru", -0.728, 2.643, 14.418], ["Cl", 1.975, 0.426, 14.418], ["Ru", 0.625, 4.104, 16.356], ["Ru", 0.625, 1.559, 16.684], ["Ru", -0.727, 3.027, 18.342], ["Ru", 1.977, 0.41, 18.718], ["Ru", 0.625, 1.883, 20.437], ["Ru", -0.727, 4.131, 20.765], ["Ru", 1.977, 0.758, 22.471], ["Ru", 0.625, 3.003, 22.823]], "upper_crystal": {"fills_the_heights_above_A": 23.673, "vectors_A": [[2.7041, 0.0, 0.0], [1.3521, 4.8633, 0.0], [-1.352, -1.1277, 2.0524]], "atoms_A": [["Ru", -0.727, 4.128, 20.766], ["Ru", -2.079, 5.62, 22.476]]}}, "run_times": ["r²SCAN relaxation between two leads, in our DFT code, 2 runs (30 atoms): 27 to 72 s each on 16 vCPUs (AMD EPYC).", "r²SCAN relaxation of a bicrystal and its third vector, in our DFT code, 4 runs (84 to 140 atoms): 11 to 19 s each on one H200.", "r²SCAN relaxation between two leads, in our DFT code, 2 runs (90 to 150 atoms): 13 to 18 s each on one H200.", "r²SCAN transmission in our DFT code, 2 runs (138 to 230 atoms): 3,365 to 9,284 s each on 32 vCPUs (Intel Xeon).", "PBEsol transmission in our DFT code, 2 runs (138 to 230 atoms): 2,894 to 3,226 s each on 32 vCPUs (AMD EPYC, Intel Xeon).", "LAK transmission in our DFT code (230 atoms): 239 s on one H200.", "r²SCAN transmission in our DFT code, 2 runs (46 atoms): 617 to 890 s each on 16 vCPUs (Intel Xeon).", "PBEsol transmission in our DFT code, 2 runs (46 atoms): 378 to 407 s each on 16 vCPUs (AMD EPYC, Intel Xeon).", "LAK transmission in our DFT code, 2 runs (46 atoms): 567 to 641 s each on 16 vCPUs (AMD EPYC, Intel Xeon).", "LAK transmission in our DFT code (138 atoms): 4,098 s on 32 vCPUs (Intel Xeon).", "r²SCAN relaxation of a bicrystal and its third vector, in our DFT code, 2 runs (28 atoms): 25 to 147 s each on 16 vCPUs (AMD EPYC)."]}